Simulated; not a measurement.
{"series": "The hop of an interstitial N in crystals with a gap, at the charge +1", "what_changes": "the host", "about": "These values are gathered from the members' own records, and the series may have further members that aren't given here. A pair of members is compared in the methods that have both. The methods disagree on it if two put it in opposite orders, each by more than any stated margin, and it's otherwise too close to tell if one is within that margin. Signs are counted likewise. A percentage is null where the mean size is within the margin. Agreement between methods doesn't show that they're right.", "quantities": [{"quantity": "the migration volume, in Å³", "methods_and_checks": ["Plane-wave PAW DFT, from supercells' stresses, with each method on its own lattice. This kind missed its check against measurements. The main methods missed five measured migration volumes, all small, by 93% of their mean size on average. Only one was in a host with a gap, germanium, where r²SCAN has the right sign but over twice the size. No saddle's anisotropy was checked. A migration volume can depend on the supercell's size, mostly in oxides and Ge. In r²SCAN a larger supercell changed 13 of 77 migration volumes by over 10% and 0.5 Å³, with a median of 19% among those. Ten of them were among the 32 in oxides, and two among the five in Ge."], "members": [{"member": "3C-SiC", "note": "By the search, a change of spin on the way could lower the barrier.", "r²SCAN": -1.4, "HSE06": -1.5, "PBEsol": -1.6}, {"member": "cuprite Cu2O", "note": "In its lowest form the added N has taken a site of O, and the atom between the sites is the O that it ousted."}, {"member": "fluorite-type CaF2", "r²SCAN": -0.6, "HSE06": -0.4, "PBEsol": -0.4}, {"member": "rock-salt MgO", "r²SCAN": 0.0, "PBEsol": 0.0}, {"member": "rutile GeO2", "HSE06": -0.2, "PBEsol": 0.2}, {"member": "rutile SnO2", "note": "By the search, a change of spin on the way could lower the barrier."}, {"member": "wurtzite ZnO"}, {"member": "zinc-blende BAs", "r²SCAN": -1.2, "HSE06": -1.6, "PBEsol": -1.6}, {"member": "zinc-blende CdTe", "r²SCAN": 1.1, "HSE06": 0.9, "PBEsol": 1.8}, {"member": "zinc-blende InP", "note": "By the search, a change of spin on the way could lower the barrier.", "r²SCAN": -2.4, "HSE06": -2.1, "PBEsol": -2.0}]}]}